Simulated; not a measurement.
{"formula": "Y3Al5O12", "space_group": "Ia-3d", "property": "a dopant's or impurity's charge states, levels and formation energy", "of": {"defect": "Ca on Y's site"}, "series": ["Guests on Y's site in Y3Al5O12 (Ia-3d)", "Ca on Y's site in different crystals"], "results": {"r²SCAN": {"method": {"name": "r²SCAN supercell at one k-point, searched from several starting structures in PBEsol, with more supplied afterwards, corrected for its size, and set against HSE06's band edges, with the energies of the states that are stable or nearly so from a larger supercell of 160 atoms", "program": "VASP 6.6.1 for the supercells and the alignment of the band edges, and our DFT code for the host's permittivities, gap in HSE06 and competing phases, with our own scripts for the search, the relaxations and the size correction", "known_error": "As it's run here, 23 levels of single acceptors were 0.20 eV from measured ones on average, or 48% of their mean depth, and mostly too deep. It gave no value for 1 more, which may be the harder ones. The tests of the method as it's run here weren't blind: the calculation, and our rules for which values count, were refined after results on those cases had been seen, though nothing was fitted to them. With earlier builds and no larger supercell, a blind test missed our pass mark on 15 acceptors, whose depths were 0.20 eV from measured ones on average (75% of the mean depth), and mostly too large. Localised holes have come out as much as 0.8 eV too deep, which for Zn in Ga₂O₃ was 108% of the measured depth. Formation energies were checked only for 8 interstitial 3d metals in Si, and were 0.43 eV (16%) from measured ones on average, and mostly too low.", "formation_energies": "They are VASP's, all lowered by 0.04 eV, which is our DFT code's difference from it on single points at a charge of −1, each with its own elements. That is because VASP's PAW files here are lighter."}, "values": {"host_band_gap_in_HSE06_eV": 6.25, "stable_charges": [0, -1], "further_charges_may_be_stable": true, "transition_levels": [{"charges": "0/-1", "rests_on": "the carrier's orbital in the distorted cell without it, which avoids self-interaction", "above_valence_band_eV": 1.36, "below_conduction_band_eV": 4.89, "kind": "hole localised at the defect"}], "formation_energy_with_fermi_level_at_valence_band_top_eV": {"+1": 1.4, "0": 1.38, "-1": 2.74}, "formation_energy_with_fermi_level_in_mid_gap_eV": -0.38, "growth_for_these_energies": {"favours_the_defect": "most", "chemical_potentials_from_elements_at_0_K_eV": {"Ca": -5.38, "Y": -8.23}, "in_equilibrium_with": ["O₂ gas at 1000 K and 1 bar", "solid Ca₅Al₆O₁₄ from the Materials Project", "solid CaAl₂O₄ from the Materials Project"]}, "unpaired_electrons": {"0": 1, "-1": 0}, "capture_of_a_carrier": {"charge_before": 0, "captures": "electron", "zero_phonon_line_eV": 4.89, "relaxation_energy_eV": 1.23, "mean_phonon_energy_meV": 67, "huang_rhys_factor": 18.4, "classical_barrier_to_nonradiative_capture_eV": 2.71, "emission_peak_if_radiative_eV": 3.66, "emission_width_at_300_K_eV": 0.73}}, "bader_charges": {"method": "Bader's partition of r²SCAN's density in our DFT code, on VASP's structures and spins, in units of e. They are usually much smaller than formal charges.", "by_the_cell's_charge": {"−1": {"guest": 1.59, "atom_that_it_replaces": 2.25, "nearest_neighbours": [{"element": "O", "count": 8, "mean_charge": -1.65, "in_the_perfect_crystal": -1.64}]}}}, "second_code": {"method": "Our DFT code repeated the stable states in r²SCAN as single points on VASP's structures and spins, with its own PAW files and its own energies of the elements. It then searched each for a lower electronic state, with the spin free and the atoms held. The structures, the band edges, any change in a larger supercell and any hydrogen-like estimate are taken from the first calculation, so those aren't checked. For a localised carrier only the closed shell at its structure was repeated, since its energy is taken from that.", "levels_above_valence_band": {"(0/−1)": {"VASP_eV": 1.36, "dft_eV": 1.35, "difference_as_percent_of_the_gap": -0.1}}, "formation_energy_from_the_elements_in_mid_gap": {"VASP_eV": 2.5, "dft_eV": 2.47, "difference_as_percent": -1.5}, "search_by_charge": {"−1": "It found no state more than 0.05 eV lower."}}}, "HSE06": {"method": {"name": "HSE06 supercell at one k-point, with the atoms relaxed from where r²SCAN left them after a search in PBEsol, and also from where the other hybrid did, and from the structures that were supplied afterwards, and corrected for its size, with r²SCAN's changes of energy in a larger supercell of 160 atoms", "program": "Our DFT code, after the semilocal runs in VASP 6.6.1, with our own scripts for the search, the relaxations and the size correction", "known_error": "As it's run here, 22 levels of single acceptors were 0.12 eV from measured ones on average, or 29% of their mean depth. It gave no value for 2 more, which may be the harder ones. The tests of the method as it's run here weren't blind: the calculation, and our rules for which values count, were refined after results on those cases had been seen, though nothing was fitted to them. It usually binds a localised hole less deeply than the study in r²SCAN does."}, "values": {"host_band_gap_eV": 6.28, "stable_charges": [2, 1, -1], "further_charges_may_be_stable": true, "transition_levels": [{"charges": "+2/+1", "above_valence_band_eV": 0.13, "below_conduction_band_eV": 6.15}, {"charges": "+1/-1", "above_valence_band_eV": 0.77, "below_conduction_band_eV": 5.51}]}}, "DD-RSH-CAM": {"method": {"name": "DD-RSH-CAM supercell at one k-point, with the atoms relaxed from where r²SCAN left them after a search in PBEsol, and from the structures that were supplied afterwards, and corrected for its size, with r²SCAN's changes of energy in a larger supercell of 160 atoms", "program": "Our DFT code, after the semilocal runs in VASP 6.6.1, with our own scripts for the search, the relaxations and the size correction", "known_error": "As it's run here, 20 levels of single acceptors were 0.53 eV from measured ones on average, or 122% of their mean depth, and mostly too deep. We count that as a miss. It gave no value for 4 more, which may be the harder ones. The tests of the method as it's run here weren't blind: the calculation, and our rules for which values count, were refined after results on those cases had been seen, though nothing was fitted to them. Localised holes have come out over 1 eV too deep, which for Li in MgO is over 150% of the measured depth."}, "values": {"host_band_gap_eV": 8.08, "stable_charges": [3, 2, 1, 0, -1], "further_charges_may_be_stable": true, "transition_levels": [{"charges": "+3/+2", "above_valence_band_eV": 0.76, "below_conduction_band_eV": 7.32}, {"charges": "+2/+1", "above_valence_band_eV": 1.51, "below_conduction_band_eV": 6.57}, {"charges": "+1/0", "above_valence_band_eV": 1.87, "below_conduction_band_eV": 6.21}, {"charges": "0/-1", "above_valence_band_eV": 2.06, "below_conduction_band_eV": 6.02}], "capture_of_a_carrier": {"charge_before": 0, "captures": "electron", "zero_phonon_line_eV": 6.02, "relaxation_energy_eV": 1.56, "mean_phonon_energy_meV": 67, "huang_rhys_factor": 23.1, "classical_barrier_to_nonradiative_capture_eV": 3.18, "emission_peak_if_radiative_eV": 4.46, "emission_width_at_300_K_eV": 0.82}}}}, "agreement": "The functionals r²SCAN, HSE06 and DD-RSH-CAM agree that this defect can turn negative (an acceptor level), but not on whether it can also turn positive (a donor level): in r²SCAN it is stable at a charge of 0 and −1; in HSE06 at +2, +1 and −1; in DD-RSH-CAM at +3, +2, +1, 0 and −1. A level counts here however deep it is, and needn't dope the crystal. Further charges may be stable in each. Of the levels that can be compared, (+2/+1) differs most: HSE06 and DD-RSH-CAM put it 2% and 19% of the way up their gaps, and differ by 17% of the gap. These results aren't independent: they share the structures that were supplied, the hybrids otherwise start from r²SCAN's structures and spins, or from each other's, and try no other charge, and r²SCAN takes HSE06's band edges.", "formation_energy_from_the_elements_in_mid_gap": {"about": "The guest comes from its element at 0 K, and any atom that it replaces returns to its own, so no compound limits their chemical potentials. The Fermi level is in the middle of HSE06's gap, and each method has its own lowest charge there. The elements have r²SCAN's structures and magnetic orders in each method, but for weak moments and moves worth under 0.05 eV, and any change that r²SCAN found in a larger supercell is added in each, unless the notes on HSE06 say otherwise. Unless it's noted otherwise, the r²SCAN and rev-vdW-DF2 values are VASP's, shifted by our DFT code's difference from it on single points in r²SCAN. The HSE06 value comes from the same code and supercells as its levels, with no dispersion forces. The rev-vdW-DF2 value comes from single points in VASP on r²SCAN's structures and spins, at each charge within 0.5 eV of the lowest in r²SCAN. HSE06's and rev-vdW-DF2's formation energies haven't been checked against measurements. HSE06's value rests on elemental Y, and a hybrid is poorly suited to a metal with partly filled d bands.", "r²SCAN": {"program": "VASP, shifted towards our DFT code", "charge": -1, "energy_eV": 2.47}, "HSE06": {"program": "our DFT code", "charge": -1, "energy_eV": 2.57, "by_charge_with_fermi_level_at_valence_band_top_eV": {"+2": 4.03, "+1": 4.17, "−1": 5.71}}, "rev-vdW-DF2": {"program": "VASP, shifted towards our DFT code", "charge": -1, "energy_eV": 2.25}, "agreement": {"on_the_sign": "they agree", "spread_eV": 0.32, "spread_as_percent_of_the_mean_size": 13}}, "explaining_quantities": {"about": "These are for the first supercell, and the charges that came out stable, except those whose energy is only an estimate. Each functional relaxes from the last one's structure, and stops once it's predicted to gain under 8 meV more (16 in r²SCAN, after its first step), so distances may be a few hundredths of an Å off its own minimum, or still the last one's. One k-point can split bonds that should be equal, by as much as 6% for a soft centre in a narrow gap, and so a splitting of that size doesn't show a real distortion. A guest's move off its site may be false too. Orbitals are Kohn–Sham ones at the supercell's one k-point, which misses the band edges, and count from that functional's own valence-band top with no correction for the cell's charge, so they aren't transition levels. The nearest atoms needn't all be bonded.", "host_band_edges_on_r²SCAN's_structure_with_the_mean_potentials_aligned": {"r²SCAN": {"valence_band_top_eV": 0.0, "conduction_band_bottom_eV": 5.12}, "HSE06": {"valence_band_top_eV": -0.83, "conduction_band_bottom_eV": 5.42}}, "host_static_permittivity_in_r²SCAN_principal_values": [11.2, 11.2, 11.2], "r²SCAN": {"moments_and_shares": "within VASP's atomic spheres", "nearest_atoms_of_the_replaced_atom_Å": {"O": [2.31, 2.31, 2.31, 2.31, 2.44, 2.44, 2.44, 2.44]}, "by_charge": {"0": {"nearest_atoms_Å": {"O": [2.3, 2.33, 2.34, 2.45, 2.5, 2.5, 2.5, 2.54]}, "guest_off_its_site_Å": 0.08, "largest_move_of_a_host_atom_Å": 0.16, "percent_of_the_trapped_carrier_on_the_guest": 2}, "-1": {"no_atom_moved_in_this_functional": true, "nearest_atoms_Å": {"O": [2.36, 2.36, 2.36, 2.36, 2.51, 2.51, 2.51, 2.51]}, "guest_off_its_site_Å": 0.0, "largest_move_of_a_host_atom_Å": 0.07, "the_cell's_moment_μB": 0, "highest_filled_orbital": {"eV": 0.15, "percent_on_the_guest": 1}, "lowest_empty_orbital": {"eV": 5.4, "percent_on_the_guest": 0}}}}, "HSE06": {"moments_and_shares": "Hirshfeld's and Voronoi's, in our DFT code", "nearest_atoms_of_the_replaced_atom_Å": {"O": [2.3, 2.3, 2.31, 2.31, 2.44, 2.44, 2.44, 2.44]}, "by_charge": {"+2": {"nearest_atoms_Å": {"O": [2.26, 2.33, 2.34, 2.39, 2.39, 2.44, 2.45, 2.49]}, "guest_off_its_site_Å": 0.24, "largest_move_of_a_host_atom_Å": 0.76, "the_cell's_moment_μB": 1, "moment_on_the_guest_μB": 0.02, "highest_filled_orbital": {"eV": -0.13, "percent_on_the_guest": 0}, "lowest_empty_orbital": {"eV": 1.33, "percent_on_the_guest": 3}}, "+1": {"nearest_atoms_Å": {"O": [2.32, 2.32, 2.35, 2.35, 2.41, 2.41, 2.46, 2.46]}, "guest_off_its_site_Å": 0.23, "largest_move_of_a_host_atom_Å": 0.76, "the_cell's_moment_μB": 0, "highest_filled_orbital": {"eV": -0.04, "percent_on_the_guest": 1}, "lowest_empty_orbital": {"eV": 5.55, "percent_on_the_guest": 0}}, "-1": {"no_atom_moved_in_this_functional": true, "nearest_atoms_Å": {"O": [2.35, 2.35, 2.35, 2.35, 2.51, 2.51, 2.51, 2.51]}, "guest_off_its_site_Å": 0.0, "largest_move_of_a_host_atom_Å": 0.07, "the_cell's_moment_μB": 0, "highest_filled_orbital": {"eV": 0.12, "percent_on_the_guest": 1}, "lowest_empty_orbital": {"eV": 6.6, "percent_on_the_guest": 0}}}}, "DD-RSH-CAM": {"moments_and_shares": "Hirshfeld's and Voronoi's, in our DFT code", "nearest_atoms_of_the_replaced_atom_Å": {"O": [2.3, 2.3, 2.3, 2.3, 2.46, 2.46, 2.46, 2.46]}, "by_charge": {"+3": {"nearest_atoms_Å": {"O": [2.19, 2.24, 2.3, 2.32, 2.33, 2.34, 2.53], "Al": [2.93]}, "guest_off_its_site_Å": 0.46, "largest_move_of_a_host_atom_Å": 1.35, "the_cell's_moment_μB": 2, "moment_on_the_guest_μB": 0.0, "highest_filled_orbital": {"eV": -0.01, "percent_on_the_guest": 1}, "lowest_empty_orbital": {"eV": 4.57, "percent_on_the_guest": 1}}, "+2": {"nearest_atoms_Å": {"O": [2.25, 2.34, 2.37, 2.39, 2.4, 2.44, 2.45, 2.48]}, "guest_off_its_site_Å": 0.23, "largest_move_of_a_host_atom_Å": 0.78, "the_cell's_moment_μB": 1, "moment_on_the_guest_μB": 0.02, "highest_filled_orbital": {"eV": -0.14, "percent_on_the_guest": 0}, "lowest_empty_orbital": {"eV": 4.08, "percent_on_the_guest": 4}}, "+1": {"nearest_atoms_Å": {"O": [2.32, 2.32, 2.37, 2.37, 2.41, 2.41, 2.46, 2.46]}, "guest_off_its_site_Å": 0.22, "largest_move_of_a_host_atom_Å": 0.78, "the_cell's_moment_μB": 0, "highest_filled_orbital": {"eV": -0.06, "percent_on_the_guest": 1}, "lowest_empty_orbital": {"eV": 7.73, "percent_on_the_guest": 0}}, "0": {"nearest_atoms_Å": {"O": [2.27, 2.32, 2.33, 2.45, 2.52, 2.53, 2.56, 2.57]}, "guest_off_its_site_Å": 0.11, "largest_move_of_a_host_atom_Å": 0.17, "the_cell's_moment_μB": 1, "moment_on_the_guest_μB": 0.02, "highest_filled_orbital": {"eV": -0.06, "percent_on_the_guest": 1}, "lowest_empty_orbital": {"eV": 4.18, "percent_on_the_guest": 4}}, "-1": {"nearest_atoms_Å": {"O": [2.36, 2.36, 2.36, 2.36, 2.53, 2.53, 2.53, 2.53]}, "guest_off_its_site_Å": 0.0, "largest_move_of_a_host_atom_Å": 0.08, "the_cell's_moment_μB": 0, "highest_filled_orbital": {"eV": 0.09, "percent_on_the_guest": 1}, "lowest_empty_orbital": {"eV": 8.41, "percent_on_the_guest": 0}}}}}, "structure": {"host": {"relaxed_in": "r²SCAN", "relaxed_by": "our DFT code", "cell": {"a": 12.01}, "sites": [["Y", "24c", 0.125, 0, 0.25], ["Al", "16a", 0, 0, 0], ["Al", "24d", 0.375, 0, 0.25], ["O", "96h", 0.0307, 0.0504, 0.649]], "starting_structure": "a measured one from the Crystallography Open Database"}, "defect_in_r²SCAN": {"supercell_vectors_Å": [[6.005, 6.005, -6.005], [6.005, 6.005, 6.005], [6.005, -6.005, -6.005]], "the_16_nearest_atoms_from_the_guest_by_charge_Å": {"0": [["O", 1.85, 1.22, -0.6], ["O", 1.85, -1.26, 0.67], ["O", -1.94, 0.59, -1.16], ["O", 0.23, -0.38, -2.41], ["O", 0.18, 0.34, 2.47], ["O", -0.35, -2.45, -0.31], ["O", -0.34, 2.44, 0.4], ["O", -2.09, -0.66, 1.29], ["Al", 2.93, -0.02, 0.04], ["Al", -3.12, 0.02, -0.04], ["Al", 1.44, 2.98, 0.03], ["Al", -1.55, -0.03, -2.95], ["Al", 1.44, -3.0, 0.04], ["Al", -1.54, 0.01, 3.13], ["Y", 1.44, 1.48, -2.94], ["Al", 1.44, -1.52, -2.97]], "-1": [["O", -1.91, -0.63, 1.24], ["O", -1.91, 0.63, -1.24], ["O", 1.91, 1.24, -0.63], ["O", 1.91, -1.24, 0.63], ["O", 0.28, 0.37, 2.46], ["O", -0.28, -2.46, -0.37], ["O", -0.28, 2.47, 0.37], ["O", 0.28, -0.37, -2.47], ["Al", -2.98, 0.0, 0.0], ["Al", 2.98, 0.0, 0.0], ["Al", -1.5, 0.0, 2.99], ["Al", -1.49, 0.0, -2.99], ["Al", 1.49, -2.99, 0.0], ["Al", 1.5, 2.99, 0.0], ["Y", 1.5, -1.49, 2.97], ["Y", -1.5, -2.97, 1.49]]}}}, "notes": {"on all the methods": ["Charges from +3 to −1 were calculated, in a supercell of 80 atoms whose images lie 10.4 Å apart. There, at one mean-value k-point, away from Γ, VASP relaxed 73 defect structures with PBEsol, and then, with r²SCAN, the best at each charge that the defect held. A relaxation stops, often at its first step in the second functional, once it is predicted to gain under 4 meV more in the first or 8 meV in the second (16 after its first step), and that gain is counted. One that runs out of steps may have up to 50 meV left. The size correction (after Kumagai and Oba) uses a static permittivity of 11.2. Of the structures in PBEsol, 28 began from random distortions, at charges of +2, +1 and −1, and eleven of these came to no usable end. Where PBEsol left other forms near the best there, the lowest few were relaxed in r²SCAN too. Next, two in PBEsol began from the best structure of a nearby charge. Last, at +2, 13 in PBEsol began with two of the host's O atoms joined, which led to a lower state at a charge of +2. That stage, with its finds carried to nearby charges, lowered the first supercell's own state by 0.11 eV at +2. After all that, one more structure was supplied, since other runs of ours suggested a lower state or a further stable charge. At +2 there was one from an earlier pass of this study, which the present one had replaced or dropped. That one was relaxed in r²SCAN in the first supercell and, if it was sound there, in the larger one, which decides. At +2 it gave no clearly lower state that is counted in r²SCAN.", "Only the nearest neighbours are listed, so longer bonds may be left out.", "Every value leaves out spin–orbit coupling, which in r²SCAN hardly changes the host's gap.", "The host was relaxed with its symmetry kept. On a coarser k-mesh that both codes took, VASP's gap with the supercell's PAW files differs from our DFT code's in HSE06 by +0.012 eV (+0.2%).", "DD-RSH-CAM's share of exact exchange comes from the electronic permittivity in r²SCAN, and wasn't made self-consistent. Fitted to the screening in the random-phase approximation on r²SCAN's bands, its inverse range is 1.45 Å⁻¹.", "The search can still miss a lower structure. In 91 settled defects of a random sample, twelve further random starting structures at each charge that they held lowered the least energy at some Fermi level by over 0.1 eV in 11, in r²SCAN's first supercell. The median of those falls was 0.4 eV (17% of the gap), and the largest 1.9 eV. Counting unstable charges too, 27 of 424 states fell by over 0.1 eV. This record's values include no such further random structures.", "At a charge of +2, the search's last stage replaced its earlier state, for a gain of under 0.5 eV. That earlier state could still be the lower in a larger supercell or a hybrid.", "To scale any error here, 0.1 eV is 1.6% of this crystal's gap in HSE06. The tests and other runs of ours that the methods' notes cite mostly used earlier builds of the programs."], "on r²SCAN": ["Aligned by the mean electrostatic potential, HSE06's valence-band top lies 0.83 eV below r²SCAN's, and its conduction-band bottom 0.31 eV above r²SCAN's, whose gap is 5.12 eV with the supercell's settings. Unless it is said below, a deep level stays put while those edges move, so its depth changes by that edge's shift.", "With r²SCAN, VASP also relaxed the states that are stable or nearly so in a larger supercell, of 160 atoms whose images lie 12.0 Å apart, and corrected them likewise. That changed their energies by +0.03 eV at +1, +0.01 eV at 0 with the hole trapped and −0.01 eV at −1. The results include those changes, while the structures and the relaxation that follows a capture are the first cell's. Any other charge takes the change of the nearest one that was repeated without a trapped carrier. Counting from the valence-band top, the first cell alone gave (0/−1) at 1.39 eV.", "At the level (0/−1) the hole is localised on a single O (one with 2 Al, 1 Ca and 1 Y neighbours). Its energy is taken from the orbital that it empties, in the distorted cell with that orbital filled, since r²SCAN would spread it out, and moves with the valence-band top from r²SCAN to HSE06. It isn't known whether the defect can turn positive, since no starting structure in the search itself put a second hole into the first one's distortion.", "At a charge of −1, it has 8 O at 2.36 to 2.51 Å, where Y had 8 O at 2.31 to 2.44 Å. At a charge of 0 the defect has the localised hole. 72% of its orbital is on one O, with 8% on another O nearby. The first O's 2 bonds to Al, of 1.76 to 1.90 Å, lengthen by between 0.06 and 0.13 Å, its bond to Ca, of 2.36 Å, lengthens by 0.18 Å, and its bond to Y, of 2.39 Å, lengthens by 0.14 Å.", "At a charge of +1 it or the atoms near it can rearrange, but the best such structure that was found misses being stable by 0.02 eV where it comes nearest: it has 8 O at 2.33 to 2.47 Å, where Y had 8 O at 2.31 to 2.44 Å, and 2 O atoms have moved 0.7 Å off their sites, and two O have formed a bond of 1.52 Å.", "At a charge of 0 the defect can capture an electron from the conduction-band bottom, which frees 4.89 eV. The atoms then move, by 2.0 amu^½ Å in mass-weighted distance, and give 1.23 eV to phonons, so the emission peaks at 3.66 eV. Of that relaxation, 0.40 eV is the correction for the cell's size, mostly for the ions' polarisation beyond it. The motion and its forces are only those within the cell. By the forces that set off that motion, the phonons' mean energy is 67 meV, and so the Huang–Rhys factor is 18. That makes the band 0.68 eV wide at half its height in the cold, and 0.73 eV at 300 K. The two states' parabolas cross 2.7 eV up, which is the classical barrier to capture without light. Any error in HSE06's gap passes into these energies. Stiff modes rule the phonons' mean energy, so the Huang–Rhys factor is a lower bound. The electron is taken from its band's edge, though by this method it first traps itself in this crystal, by perhaps 0.25 eV, which would lower the zero-phonon line by as much. In our tests of an earlier version of this method in GaN, emission peaks were 0.15 to 0.9 eV too low, or 4 to 26% of its gap.", "By this method a hole also traps itself in the perfect crystal, by 0.66 eV, so no more than the rest of its depth binds it to the defect.", "O₂ is taken as no richer than at 1000 K and 1 bar, and all else is at 0 K. With the Fermi level less than 3.51 eV below the conduction-band bottom its energy is below zero, so it would form until it had pushed the Fermi level back.", "HSE06 often makes so wide a gap too narrow, by a few tenths of an eV or, in the widest, by over 2 eV, so levels may lie further from one edge or both than is given, and one just inside the true gap may be missed. The edges' error also passes into the formation energies of charged states, and of those with a shallow or localised carrier.", "The chemical potentials rest on energies at 0 K in r²SCAN, by our DFT code, of the elements, the host and any competing phases, each relaxed within its symmetry and searched for lower magnetic states in small cells. Those phases were picked from lists of known and predicted crystals by earlier calculations and learned potentials' estimates, so one may have been missed. Unmeasured cells that seem to be only the host with a little of the guest weren't counted."], "on HSE06": ["Our DFT code then relaxed the perfect cell and eight of the defect's structures in HSE06, on the same lattice. The perfect cell's atoms moved by up to 0.01 Å, which gained 0.02 eV, and the defect's structures were given the same moves beforehand. The valence-band top and the gap of 6.28 eV are HSE06's by our DFT code for the crystal's own cell, whose atoms were relaxed likewise, but on a k-mesh and with its symmetry kept. That widened the gap by 0.03 eV.", "At each structure's end our DFT code searched for a lower electronic state, with the net spin free. The atoms were held in that search, so it can miss a state that is lower only once they have moved. For the states that count it found none more than 0.03 eV lower.", "At a charge of +3 the defect was also relaxed from the structure and spin that it has in DD-RSH-CAM, which gave the state that counts, whose gain on relaxing is from there. Last, this hybrid relaxed the defect straight from each supplied structure. At +2 that gave the state that counts, whose gain on relaxing is from there.", "With r²SCAN, VASP also relaxed the states that are stable or nearly so in a larger supercell, of 160 atoms whose images lie 12.0 Å apart, and corrected them likewise. That changed their energies by +0.03 eV at +1, +0.01 eV at 0 and −0.01 eV at −1. HSE06 wasn't run in that cell, and its energies at those charges are given the same changes. Any other charge takes the change of the nearest one that was repeated without a trapped carrier. Where its own hole is spread and not trapped, that state takes the change of the one without it. But the hybrid's state takes −0.11 eV at +2 instead, which is r²SCAN's change for another of its structures or spins.", "As the Fermi level rises through the gap, the defect's charge goes from +2 to +1, then −1. (+2/+1) lies 0.13 eV above the valence-band top and 6.15 eV below the conduction-band bottom. (+1/−1) lies 0.77 eV above the valence-band top and 5.51 eV below the conduction-band bottom. It takes more than one electron at once, but there the charge 0 lies 0.08 eV higher, so near that a negative U isn't shown.", "Counting from the valence-band top, the study from r²SCAN's energies, in HSE06's gap of 6.25 eV on r²SCAN's structure, has (0/−1) at 1.36 eV. That study's energy at a charge of 0 isn't plain r²SCAN's, whose self-interaction tends to spread a carrier. The trapped hole's energy is taken from its orbital, as calculated in the same structure without that carrier.", "At a charge of −1, it has 8 O at 2.35 to 2.51 Å, where Y had 8 O at 2.30 to 2.44 Å. At a charge of +1, it has 8 O at 2.32 to 2.46 Å, where Y had 8 O at 2.30 to 2.44 Å, and 2 O atoms have moved 0.8 Å off their sites, and two O have formed a bond of 1.47 Å. At a charge of +2, with one unpaired electron and 71% of the atoms' spin on one O, it has 8 O at 2.26 to 2.49 Å, where Y had 8 O at 2.30 to 2.44 Å, and 2 O atoms have moved 0.8 Å off their sites, and two O have formed a bond of 1.47 Å.", "The defect's own relaxation in HSE06 gained 0.09 eV at +3, 0.01 eV at +2, 0.05 eV at +1, 0.01 eV at 0 and 0.00 eV at −1. With self-interaction taken out, the study in r²SCAN traps a hole 1.36 eV from the valence-band top, at a charge of 0. Methods can differ by half an eV or more on such a carrier, even on one structure.", "The following capture's numbers are only for information, and aren't settled, since one of its two states isn't counted as stable. At a charge of 0 the defect can capture an electron from the conduction-band bottom, which frees 5.59 eV. The atoms then move, by 2.1 amu^½ Å in mass-weighted distance, and give 1.28 eV to phonons, so the emission peaks at 4.31 eV. Of that relaxation, 0.38 eV is the correction for the cell's size, mostly for the ions' polarisation beyond it. The motion and its forces are only those within the cell. By the forces that set off that motion, the phonons' mean energy is 66 meV, and so the Huang–Rhys factor is 19. That makes the band 0.69 eV wide at half its height in the cold, and 0.74 eV at 300 K. The two states' parabolas cross 3.6 eV up, which is the classical barrier to capture without light. Any error in HSE06's gap passes into these energies. This capture is at the level (0/−1), 0.70 eV above the valence-band top and 5.59 eV below the conduction-band bottom. That isn't among the levels above, since the state at a charge of 0 misses being stable by 0.08 eV where it comes nearest. In that state, with one unpaired electron and 70% of the atoms' spin on one O, it has 8 O at 2.29 to 2.57 Å, where Y had 8 O at 2.30 to 2.44 Å.", "That near the valence-band top, and at so high a charge, (+2/+1) may not lie in the gap at all, given the error of the correction for the cell's size.", "No starting structure in the search itself put a second hole into the first one's distortion, so a state with two may lie lower than any here, which would deepen its level or add one.", "HSE06 often makes so wide a gap too narrow, by a few tenths of an eV or, in the widest, by over 2 eV, so levels may lie further from one edge or both than is given, and one just inside the true gap may be missed.", "The search can miss holes that are trapped on separate anions, and the hybrid was given a further start for them only where its notes say so, on one choice of atoms. So a state with several holes may lie lower than any here, by some tenths of an eV or more, which would move or add levels on the valence band's side.", "This Ca has no valence electron left to give once the defect's charge is −1, so at +1 the further holes are on the host's atoms."], "on DD-RSH-CAM": ["Our DFT code then relaxed the perfect cell and seven of the defect's structures in DD-RSH-CAM, on the same lattice. The perfect cell's atoms moved by up to 0.02 Å, which gained 0.08 eV, and the defect's structures were given the same moves beforehand. The valence-band top and the gap of 8.08 eV are DD-RSH-CAM's by our DFT code for the crystal's own cell, whose atoms were relaxed likewise, but on a k-mesh and with its symmetry kept. That widened the gap by 0.01 eV. DD-RSH-CAM's share of exact exchange falls from 100% at short range to 29% at long range, which is the inverse of the crystal's electronic permittivity, and is half way between at 0.3 Å.", "At each structure's end our DFT code searched for a lower electronic state, with the net spin free. The atoms were held in that search, so it can miss a state that is lower only once they have moved. For the states that count it found none more than 0.03 eV lower.", "Last, this hybrid relaxed the defect straight from each supplied structure. At +2 that gave the state that counts, whose gain on relaxing is from there.", "With r²SCAN, VASP also relaxed the states that are stable or nearly so in a larger supercell, of 160 atoms whose images lie 12.0 Å apart, and corrected them likewise. That changed their energies by +0.03 eV at +1, +0.01 eV at 0 and −0.01 eV at −1. DD-RSH-CAM wasn't run in that cell, and its energies at those charges are given the same changes. Any other charge takes the change of the nearest one that was repeated without a trapped carrier. Where its own hole is spread and not trapped, that state takes the change of the one without it. But the hybrid's state takes −0.11 eV at +2 instead, which is r²SCAN's change for another of its structures or spins.", "As the Fermi level rises through the gap, the defect's charge goes from +3 to +2, then +1, then 0, then −1. (+3/+2) lies 0.76 eV above the valence-band top and 7.32 eV below the conduction-band bottom. (+2/+1) lies 1.51 eV above the valence-band top and 6.57 eV below the conduction-band bottom. (+1/0) lies 1.87 eV above the valence-band top and 6.21 eV below the conduction-band bottom. (0/−1) lies 2.06 eV above the valence-band top and 6.02 eV below the conduction-band bottom.", "Counting from the valence-band top, the study from r²SCAN's energies, in HSE06's gap of 6.3 eV, has (0/−1) at 1.36 eV. That puts (0/−1) 4.89 eV below HSE06's conduction-band bottom. That study's energy at a charge of 0 isn't plain r²SCAN's, whose self-interaction tends to spread a carrier. The trapped hole's energy is taken from its orbital, as calculated in the same structure without that carrier.", "At a charge of −1, it has 8 O at 2.36 to 2.53 Å, where Y had 8 O at 2.30 to 2.46 Å. At a charge of 0, with one unpaired electron and 82% of the atoms' spin on one O, it has 8 O at 2.27 to 2.57 Å, where Y had 8 O at 2.30 to 2.46 Å. At a charge of +1, it has 8 O at 2.32 to 2.46 Å, where Y had 8 O at 2.30 to 2.46 Å, and 2 O atoms have moved 0.8 Å off their sites, and two O have formed a bond of 1.45 Å. At a charge of +2, with one unpaired electron and 83% of the atoms' spin on one O, it has 8 O at 2.25 to 2.48 Å, where Y had 8 O at 2.30 to 2.46 Å, and 2 O atoms have moved 0.8 Å off their sites, and two O have formed a bond of 1.45 Å. At a charge of +3, with two unpaired electrons and 77% of the atoms' spin on two O, it has 7 O at 2.19 to 2.53 Å, where Y had 8 O at 2.30 to 2.46 Å (of which 1 O is now 3.11 Å away), and lies 0.5 Å off the site, and one O atom has moved 1.3 Å off its site, and two O have formed a bond of 1.46 Å.", "The defect's own relaxation in DD-RSH-CAM gained 1.68 eV at +3, 0.06 eV at +2, 0.17 eV at +1, 0.81 eV at 0 and 0.00 eV at −1. With self-interaction taken out, the study in r²SCAN traps a hole 1.36 eV from the valence-band top, at a charge of 0. Methods can differ by half an eV or more on such a carrier, even on one structure.", "At a charge of 0 the defect can capture an electron from the conduction-band bottom, which frees 6.02 eV. The atoms then move, by 2.4 amu^½ Å in mass-weighted distance, and give 1.56 eV to phonons, so the emission peaks at 4.46 eV. Of that relaxation, 0.41 eV is the correction for the cell's size, mostly for the ions' polarisation beyond it. The motion and its forces are only those within the cell. By the forces that set off that motion, the phonons' mean energy is 67 meV, and so the Huang–Rhys factor is 23. That makes the band 0.76 eV wide at half its height in the cold, and 0.82 eV at 300 K. The two states' parabolas cross 3.2 eV up, which is the classical barrier to capture without light. Any error in DD-RSH-CAM's gap passes into these energies. Stiff modes rule the phonons' mean energy, so the Huang–Rhys factor is a lower bound. This hybrid's light, as it's calculated here, wasn't checked against measurement.", "No starting structure in the search itself put a second hole into the first one's distortion, so a state with two may lie lower than any here, which would deepen its level or add one.", "The charge 0 is stable by only 0.09 eV, which is within this method's error, so it may not be stable at all. In the study in r²SCAN, the last hole at a charge of +1 is bound hardly more deeply, if at all, than one that traps itself in the perfect crystal, which gains 0.66 eV with its self-interaction avoided. So it may belong or pass to the host, and that charge may not be stable. In our tests on oxides of Zn, Cd or main-group metals, DD-RSH-CAM's gap was usually wider than the measured one, in nine of them by 0.7 eV on average. So this gap may be too wide, and levels may lie nearer one edge or both than is given.", "The search can miss holes that are trapped on separate anions, and the hybrid was given a further start for them only where its notes say so, on one choice of atoms. So a state with several holes may lie lower than any here, by some tenths of an eV or more, which would move or add levels on the valence band's side.", "This Ca has no valence electron left to give once the defect's charge is −1, so at +1 the further holes are on the host's atoms."]}, "run_times": ["HSE06 single point, with a search for lower states, in our DFT code, 2 runs (80 atoms): 130 to 205 s each on 8 vCPUs (AMD EPYC).", "HSE06 relaxation, with a search for lower states, in our DFT code, 9 runs (80 atoms): 130 to 3,564 s each on 8 vCPUs (AMD EPYC, Intel Xeon).", "HSE06 band edges of the host in our DFT code (80 atoms): 66 s on 16 vCPUs (AMD EPYC).", "HSE06 relaxation of the host's own cell in our DFT code (80 atoms): 94 s on 8 vCPUs (AMD EPYC).", "HSE06 band edges of the host in our DFT code (80 atoms): 434 s on 8 vCPUs (Intel Xeon).", "DD-RSH-CAM single point, with a search for lower states, in our DFT code, 2 runs (80 atoms): 171 to 325 s each on 8 vCPUs (AMD EPYC).", "DD-RSH-CAM relaxation, with a search for lower states, in our DFT code, 8 runs (80 atoms): 237 to 6,290 s each on 8 vCPUs (AMD EPYC, Intel Xeon).", "DD-RSH-CAM band edges of the host in our DFT code (80 atoms): 80 s on 16 vCPUs (AMD EPYC).", "DD-RSH-CAM relaxation of the host's own cell in our DFT code (80 atoms): 570 s on 8 vCPUs (Intel Xeon).", "DD-RSH-CAM band edges of the host in our DFT code (80 atoms): 540 s on 8 vCPUs (Intel Xeon).", "HSE06 single point of a reference in our DFT code, 2 runs (1 to 2 atoms): 13 to 32 s each on 8 vCPUs (AMD EPYC).", "r²SCAN single point, with a search for lower states, in our DFT code, 3 runs (80 atoms): 45 to 82 s each on 8 vCPUs (Intel Xeon).", "r²SCAN single point of a reference in our DFT code, 2 runs (1 to 2 atoms): 3 to 11 s each on 8 vCPUs (AMD EPYC, Intel Xeon)."]}